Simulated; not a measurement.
{"formula": "Na6MgS4", "space_group": "P6_3mc", "property": "point defect", "of": {"defect": "V on Mg's site"}, "method": {"name": "r²SCAN supercell at one k-point, searched from several starting structures in PBEsol, corrected for its size, and set against HSE06's band edges", "program": "VASP 6.6.1, with our DFT code for the band edges and the permittivity, and pydefect 0.10.1 for the correction", "known_error": "Twenty-nine levels of Ti to Cu, nearly all in tetrahedral semiconductors, were 0.2 eV from measured ones on average, but both in gaps of over 3.5 eV were 0.8 too high; formation energies were 0.5 eV off for Schottky and Frenkel pairs, nearly all in halides, and a like calculation of neutral oxygen vacancies was 0.8 eV off."}, "notes": ["Aligned by the mean electrostatic potential, HSE06's valence-band top lies 0.42 eV below r²SCAN's, and its conduction-band bottom 0.04 eV below r²SCAN's, whose gap is 3.18 eV with the supercell's settings. Unless it is said below, a deep level stays put while those edges move, so its depth changes by that edge's shift.", "The remaining notes are on the crystal's structure and ground state.", "The gap in r²SCAN is typically 20 to 30% too narrow, by our tests."], "caution": "Some of these results are doubtful; see the notes after them.", "structure": {"cell": {"a": 9.001, "c": 6.933}, "sites": [["Na", "6c", 0.146, 0.854, 0], ["Na", "6c", 0.467, 0.533, 0.3301], ["Mg", "2b", "1/3", "2/3", 0.713], ["S", "2b", "1/3", "2/3", 0.0632], ["S", "6c", 0.1856, 0.8144, 0.6041]], "relaxed_in": "r²SCAN", "starting_structure": "a guess, made by putting other elements into another crystal's structure, and relaxing or resizing it with learned potentials"}, "values": {"host_band_gap_eV": 3.56, "stable_charges": [3, 2, 1, 0], "transition_levels": [{"charges": "+3/+2", "above_valence_band_eV": 0.1, "below_conduction_band_eV": 3.46}, {"charges": "+2/+1", "above_valence_band_eV": 0.81, "below_conduction_band_eV": 2.75}, {"charges": "+1/0", "above_valence_band_eV": 2.69, "below_conduction_band_eV": 0.87}], "formation_energy_with_fermi_level_at_valence_band_top_eV": {"+3": -2.57, "+2": -2.46, "+1": -1.65, "0": 1.04, "-1": 5.15}, "formation_energy_with_fermi_level_in_mid_gap_eV": 0.13, "growth_for_these_energies": {"favours_the_defect": "most", "chemical_potentials_from_elements_at_0_K_eV": {"V": 0.0, "Mg": -0.83}, "in_equilibrium_with": ["solid Na₂S from the Materials Project", "solid VS from the Materials Project"]}, "unpaired_electrons": {"+3": 0, "+2": 1, "+1": 2, "0": 3}, "capture_of_a_carrier": {"charge_before": 0, "captures": "hole", "zero_phonon_line_eV": 2.69, "relaxation_energy_eV": 0.73, "mean_phonon_energy_meV": 37, "huang_rhys_factor": 19.8, "classical_barrier_to_nonradiative_capture_eV": 1.32, "emission_peak_if_radiative_eV": 1.96, "emission_width_at_300_K_eV": 0.49}}, "ground_state": {"method": "r²SCAN", "program": "our DFT code", "energy_above_hull_meV_per_atom": 0, "magnetic_order": "none"}, "notes_on_the_results": {"notes": ["Charges from +3 to −1 were calculated, in a supercell of 66 atoms whose images lie 11.4 Å apart. There, at one mean-value k-point, away from Γ, VASP relaxed 21 defect structures with PBEsol, and then, with r²SCAN, the best at each charge that the defect held. A relaxation stops, often at its first step in the second functional, once it is predicted to gain under 4 meV more in the first or 8 meV in the second, and that gain is counted. One that runs out of steps may have up to 50 meV left. The size correction (after Kumagai and Oba) uses a static permittivity of 7.9.", "At a charge of +3, it has 4 S at 2.17 Å, where Mg had 4 S at 2.42 Å. At a charge of +2, with one unpaired electron and 91% of the atoms' spin on one V, it has 4 S at 2.23 Å, where Mg had 4 S at 2.42 Å. At a charge of +1, with two unpaired electrons and 97% of the atoms' spin on one V, it has 4 S at 2.31 Å, where Mg had 4 S at 2.42 Å. At a charge of 0, with three unpaired electrons and 98% of the atoms' spin on one V, it has 4 S at 2.42 Å, where Mg had 4 S at 2.42 Å.", "At a charge of 0 the defect can capture a hole from the valence-band top, which frees 2.69 eV. The atoms then move, by 2.0 amu^½ Å in mass-weighted distance, and give 0.73 eV to phonons, so the emission peaks at 1.96 eV. Of that relaxation, 0.27 eV is the correction for the cell's size, mostly for the ions' polarisation beyond it. The motion and its forces are only those within the cell. By the forces that set off that motion, the phonons' mean energy is 37 meV, and so the Huang–Rhys factor is 20. That makes the band 0.39 eV wide at half its height in the cold, and 0.49 eV at 300 K. The two states' parabolas cross 1.3 eV up, which is the classical barrier to capture without light. Any error in HSE06's gap passes into these energies. Stiff modes rule the phonons' mean energy, so the Huang–Rhys factor is a lower bound. This isn't the light of a transition within V's own d or f shells, which wasn't calculated. The hole is taken from its band's edge, though by this method it first traps itself in this crystal, by 0.40 eV, which would lower the zero-phonon line by as much. In our tests in GaN, this method's emission peaks were 0.15 to 0.9 eV too low.", "Where V has a partly filled d or f shell, its levels are less sure, since r²SCAN misplaces such a shell. That near the valence-band top, and at so high a charge, (+3/+2) may not lie in the gap at all, given the error of the correction for the cell's size.", "With the Fermi level less than 1.65 eV above the valence-band top its energy is below zero, so it would form until it had pushed the Fermi level back.", "The size correction reaches 2.2 eV, so the energy at a charge of +3 is less sure. The level (+3/+2) lies inside r²SCAN's own valence band, and would leave the gap if it moved with that edge to HSE06's. By this method, the last hole at a charge of +3 is bound hardly more deeply, if at all, than one that traps itself in the perfect crystal, which gains 0.40 eV with its self-interaction avoided. So it may belong or pass to the host, and that charge may not be stable. Only the nearest neighbours are listed, so longer bonds may be left out. HSE06 often makes so wide a gap too narrow, by a few tenths of an eV or, in the widest, by over 2 eV, so levels may lie further from one edge or both than is given, and one just inside the true gap may be missed. The edges' error also passes into the formation energies of charged states, and of those with a shallow or localised carrier."]}, "run_times": {"this_property": ["Our DFT code, r²SCAN single point (22 atoms, 36 k-points): 21 s on 4 vCPUs (Intel Xeon).", "Our DFT code, HSE06 single point (22 atoms, 12 k-points): 41 s on 16 vCPUs (Intel Xeon).", "Our DFT code, r²SCAN single point with band energies (22 atoms, 80 k-points, bands at 4 k-points): 26 s on 4 vCPUs (Intel Xeon).", "Our DFT code, r²SCAN DFPT Γ-point phonons, permittivity and Born charges with their ground state (22 atoms, 36 k-points, further k-points of its own for the field's response): 86 s on 16 vCPUs (Intel Xeon).", "pydefect, finite-size charge corrections, 23 runs: 2 to 5 s each on 4 vCPUs (AMD EPYC), summing to 57 s.", "Its runs, timed or not, include those on the perfect crystal, and any on an element, but not those behind its hull of competing phases."]}}